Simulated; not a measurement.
{"formula": "PdSe2", "space_group": "Pbca", "property": "an insulator's gap by GW with its levels iterated, and r²SCAN's screening held", "method": {"name": "evGW₀, starting from the crystal as relaxed in r²SCAN", "program": "VASP 6.6.1; our DFT code", "as_run": ["evGW₀, by VASP on top of our DFT code's G₀W₀, on the structure that r²SCAN relaxed in our DFT code, without spin–orbit coupling or phonons. The levels in G are iterated, while the orbitals and the screening stay r²SCAN's."], "by_quantity": ["band gap, least direct gap: evGW₀"], "in_general": "The quasiparticle levels are put back into the Green's function until they reproduce themselves, while the orbitals and the screening stay r²SCAN's. That suits s and p semiconductors, and fails where r²SCAN's bands are poor. Spin–orbit coupling and phonons are left out. On nine simple solids it missed measured gaps, with phonons' effect removed, by 0.1 eV on average and 0.4 at worst. Our DFT code calculates the first step and VASP the further cycles. Our own scripts extrapolate the first step in plane waves and k-points, add the cycles' change, and interpolate onto denser bands."}, "notes": ["evGW₀, by VASP on top of our DFT code's G₀W₀, on the structure that r²SCAN relaxed in our DFT code, without spin–orbit coupling or phonons. The levels in G are iterated, while the orbitals and the screening stay r²SCAN's."], "values": {"band_gap_by_evGW₀_in_eV": 0.95, "least_direct_gap_by_evGW₀_in_eV": 1.48}, "structure": {"cell": {"a": 5.763, "b": 5.905, "c": 8.142}, "sites": [["Pd", "4a", 0, 0, 0], ["Se", "8c", 0.1113, 0.119, 0.4111]], "relaxed_in": "r²SCAN", "starting_structure": "a measured one from the Crystallography Open Database"}, "notes_on_the_results": {"notes": ["Band gap by evGW₀: 0.95 eV, indirect, from Γ to a point near k = (0.35, 0.44, 0.03). The least direct gap is 1.48 eV, at a point near k = (0.29, 0, 0). Here k is in the reciprocal axes of the conventional cell.", "Between the two edge states r²SCAN gives a gap of 0.36 eV, one step of GW from it gives 0.84 and evGW₀ gives 0.95.", "One step keeps only the share Z of the correction, 0.73 at the top and 0.74 at the bottom, and iterating the levels restores part of the rest.", "Convergence: the first step is our DFT code's, extrapolated in its k-mesh and basis, with a remainder that is fitted to higher cutoffs in small cells. What the cycles add to it is VASP's, on 8 k-points with the screening cut off at 100 eV. The numerical error is about ±0.10 eV, its largest part from the first step's extrapolations."], "on_the_method": {"caveats": ["The numerical error is about ±0.10 eV, its largest part from the first step's extrapolations."], "uncertainty_of_the_calculation": {"band gap": "0.1 eV"}}}, "run_times": {"this_calculation": ["Our DFT code, G₀W₀@r²SCAN quasiparticle energies with their ground state, 4 runs (12 atoms): from 54 s (2 k-points, 729 bands, 100 eV screening cutoff) to 3.3 min (2 k-points, 1,433 bands, 165 eV screening cutoff) on 4 vCPUs, summing to 8.2 min.", "Our DFT code, G₀W₀@r²SCAN quasiparticle energies with their ground state, 2 runs (12 atoms): 2.5 min (3×3×3 k-mesh, 729 bands, 100 eV screening cutoff) and 3.9 min (2 k-points, 2,738 bands, 260 eV screening cutoff) on 16 vCPUs (AMD EPYC).", "Our DFT code, r²SCAN single point with band energies (12 atoms, 90 k-points, bands at 8 k-points): 12 s on 4 vCPUs (AMD EPYC)."]}}